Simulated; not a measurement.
{"formula": "Cs4Re6(CN)4S9", "space_group": "P-1", "property": "surface energy and band edges", "of": {"face": "(1 1 -1)", "termination": "2 N (out of CsN2S2), with Cs (out of Cs2S2) at 0.86 Å, 2 C at 1.13 Å, CsS2 (out of Cs2S2) at 2.70 Å, 2 S at 3.04 Å, 2 Re at 3.15 Å, CsS2 (out of CsN2S2) at 3.53 Å and CsN2S2 at 3.86 Å beneath it as cut"}, "method": {"name": "r²SCAN+rVV10 on a slab, with HSE06 for the band edges that are marked so", "program": "dft", "known_error": "In our tests on ten faces, ionisation energies were on average 0.4 eV off in HSE06 and 0.8 in r²SCAN, and up to 1.1 and 1.7 too low (MgO), and seven faces' affinities 0.3 and 0.4 eV off on average, and up to 0.9 and 1.2; the surface energy is untested."}, "notes": ["The band edges are the crystal's own, and leave out the face's states in the gap.", "The cut isn't flat, but goes round some atoms.", "The cut breaks 8.5 Cs–S (3.44 to 4.24 Å), 6.6 Cs–N (3.01 to 3.94 Å) and 1.9 Cs–C (3.51 to 3.67 Å) bonds per nm², besides 0.9 Cs–C (3.82 Å) contacts, for the two new faces together.", "The slab is bare and stoichiometric. A learned potential (PET-OMat) chose its cut and starting positions, from which r²SCAN+rVV10 relaxed it, with its middle held. A reconstruction may have been missed.", "The values leave out spin–orbit coupling.", "The remaining notes are on the crystal's structure and ground state.", "The gap in r²SCAN+rVV10 is typically 20 to 30% too narrow, by our tests."], "caution": "Some of these results are doubtful; see the notes after them.", "values": {"surface_energy_J_per_m2": 0.28, "ionisation_energy_eV": 5.05, "electron_affinity_eV": 3.4, "ionisation_energy_hse06_eV": 5.35, "electron_affinity_hse06_eV": 3.15, "gap_at_face_eV": 1.43, "filled_surface_states_above_valence_top_eV": 0.23, "tensile_surface_stress_averaged_over_directions_N_per_m": 0.1, "outer_atoms_move_out_from_slab_middle_A": {"N": {"least": -0.29, "greatest": -0.07}}}, "structure": {"cell": {"a": 9.886, "b": 9.976, "c": 15.073, "alpha": 102.6, "beta": 107.82, "gamma": 101.45}, "sites": [["Cs", "2i", 0.0956, 0.2924, 0.098], ["Cs", "2i", 0.0998, 0.8199, 0.5906], ["Cs", "2i", 0.2622, 0.3963, 0.8046], ["Cs", "2i", 0.2755, 0.8343, 0.2591], ["Re", "2i", 0.3291, 0.5139, 0.4153], ["Re", "2i", 0.3304, 0.0493, 0.9471], ["Re", "2i", 0.3899, 0.3627, 0.5341], ["Re", "2i", 0.3877, 0.8297, 0], ["Re", "2i", 0.4911, 0.642, 0.5987], ["Re", "2i", 0.4911, 0.915, 0.8751], ["C", "2i", 0.1377, 0.5333, 0.3185], ["C", "2i", 0.1391, 0.1062, 0.8841], ["C", "2i", 0.2581, 0.2125, 0.5733], ["C", "2i", 0.2622, 0.64, 0.0071], ["N", "2i", 0.0364, 0.1429, 0.848], ["N", "2i", 0.0357, 0.5476, 0.2613], ["N", "2i", 0.1766, 0.1368, 0.5953], ["N", "2i", 0.1935, 0.5367, 0.0148], ["S", "2i", 0.2292, 0.5134, 0.5429], ["S", "2i", 0.2292, 0.8076, 0.8371], ["S", "2i", 0.246, 0.2549, 0.3614], ["S", "2i", 0.2441, 0.968, 0.0639], ["S", "2i", 0.4386, 0.128, 0.8381], ["S", "2i", 0.4359, 0.7709, 0.4802], ["S", "2i", 0.4539, 0.2823, 0.0664], ["S", "2i", 0.4509, 0.5094, 0.2982], ["S", "2i", 0.4712, 0.8436, 0.7082]], "relaxed_in": "r²SCAN+rVV10", "starting_structure": "a calculated one from the Materials Project", "slab": {"atoms": 162, "thickness_A": 18.9, "surface_cell": {"a": 15.29, "b": 15.37, "gamma": 63.6}}}, "ground_state": {"method": "r²SCAN+rVV10", "program": "dft", "energy_above_hull_meV_per_atom": 0, "magnetic_order": "none"}, "notes_on_the_results": {"notes": ["Another cut of this face, which the learned potential puts about as low or lower, wasn't calculated to the end or failed a check."]}, "run_times": {"this_property": ["The learned potential PET-OMat, first guess at the structure, which DFT may not use (54 atoms): 21 s on 4 vCPUs (AMD EPYC).", "The learned potential PET-OMat, screening and relaxations of candidate slabs, 4 runs: from 6.9 min (at most 128 atoms, 1 face) to 31 min (at most 128 atoms, 13 faces) on 16 vCPUs (AMD EPYC), summing to 63 min.", "r²SCAN+rVV10 relaxation in a fixed cell, 8 runs (4 k-points, cell with vacuum): from 2.0 min (108 atoms, 6 steps) to 5.1 min (108 atoms, 15 steps) on 16 vCPUs (AMD EPYC), summing to 25 min.", "r²SCAN+rVV10 single point, 14 runs: from 18 s (54 atoms, 18 k-points) to 2.8 min (162 atoms, 4 k-points, cell with vacuum) on 16 vCPUs (AMD EPYC), summing to 18 min.", "r²SCAN+rVV10 single point with band energies, 6 runs: from 14 s (54 atoms, 8 k-points, bands at 1 k-point) to 6.2 min (162 atoms, 4 k-points, bands at 14 k-points, cell with vacuum) on 16 vCPUs (AMD EPYC), summing to 23 min.", "HSE06 single point with band energies (54 atoms, 4 k-points, bands at 1 k-point): 52 s on 32 vCPUs (AMD EPYC).", "HSE06 single point, 3 runs (108 atoms, cell with vacuum): from 2.6 min (1 k-point) to 8.9 min (2 k-points) on 16 vCPUs, summing to 15 min.", "Together these used 39 vCPU-hours.", "These runs were for 4 cuts of its faces together."]}}